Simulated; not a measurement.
{"formula": "Ga2Ti2O7", "space_group": "P2_1/c", "property": "dielectric response", "method": {"name": "r²SCAN perturbation theory, at 0 K", "program": "dft", "known_error": "In our tests against measurements, in r²SCAN, electronic permittivities under 5, in transition metals' compounds, were typically 10% off (4 crystals), and static ones under 20 were 4% off (85, mostly measured at room temperature)."}, "notes": ["The indices and the reflectance, at normal incidence, hold well below the gap and above the vibrations, and the polarisability is by Clausius and Mossotti's relation. A single permittivity is a mean over directions, and the single index and the reflectance follow from the mean electronic permittivity. The principal indices are listed lowest first, and the birefringence is their spread.", "Tensors have x along a and y in the plane of a and b, and a Born tensor is that of the atom at its site's listed position, with a row for each direction of the field. An element's sites are numbered in the structure's order.", "The listed frequencies are harmonic, at Γ and transverse, with each degenerate set given once. Stability away from Γ wasn't calculated.", "The remaining notes are on the crystal's structure and ground state.", "In a wide-gap oxide of Ti, V, Nb, Ta, Mo or W, the gap in r²SCAN is typically 0 to 15% below the measured edge of absorption, by our tests."], "values": {"static_permittivity": 10.6, "electronic_permittivity": 3.95, "ionic_permittivity": 6.62, "refractive_index": 1.99, "principal_refractive_indices": [1.932, 1.997, 2.03], "birefringence": 0.098, "reflectance_below_the_gap": 0.109, "electronic_polarisability_Å3_per_formula_unit": 16.3, "static_permittivity_tensor": [[11.6, 0, -0.2], [0, 9.78, 0], [-0.2, 0, 10.3]], "electronic_permittivity_tensor": [[3.98, 0, -0.04], [0, 4.12, 0], [-0.04, 0, 3.74]], "born_charges_e": [{"site": "Ga", "mean": 3.37, "tensor": [[3.44, 0.47, 0.16], [0.05, 3.25, 0.05], [0.44, -0.45, 3.43]]}, {"site": "Ti", "mean": 4.38, "tensor": [[4.43, 0.42, -0.21], [0.1, 4.89, 0.03], [-0.46, -0.39, 3.83]]}, {"site": "O1", "mean": -2.4, "tensor": [[-2.33, 1.81, 1.44], [1.6, -2.79, -1.42], [1.55, -1.65, -2.08]]}, {"site": "O2", "mean": -2.27, "tensor": [[-2.48, -0.79, -0.48], [-1.13, -2.04, -0.5], [-0.75, -0.38, -2.3]]}, {"site": "O3", "mean": -1.98, "tensor": [[-1.55, -0.88, 0.59], [-0.72, -2.78, 0.74], [0.54, 0.85, -1.62]]}, {"site": "O4", "mean": -2.3, "tensor": [[-2.68, -0.78, -0.78], [-1.01, -1.92, -0.55], [-0.55, -0.36, -2.3]]}], "infrared_active_frequencies_cm-1": [40, 85, 108, 126, 154, 162, 166, 198, 199, 220, 258, 271, 276, 285, 295, 339, 356, 369, 383, 397, 439, 477, 496, 527, 551, 590, 596, 715, 733, 785, 831, 920, 1011], "permittivity_that_each_adds": [0.0, 0.2, 0.01, 0.11, 0.0, 0.67, 0.03, 0.01, 0.21, 0.5, 0.04, 0.24, 0.25, 0.09, 0.01, 0.55, 0.01, 0.08, 0.01, 0.22, 0.39, 0.38, 0.11, 0.46, 0.16, 0.93, 0.16, 0.34, 0.0, 0.07, 0.18, 0.17, 0.01], "other_optical_frequencies_cm-1": [56, 81, 116, 135, 154, 161, 174, 228, 251, 267, 289, 296, 309, 322, 342, 365, 377, 408, 437, 478, 512, 522, 546, 569, 601, 716, 740, 756, 866, 868], "highest_polar_longitudinal_frequency_cm-1": 1019}, "structure": {"cell": {"a": 5.208, "b": 9.813, "c": 5.453, "beta": 98.59}, "sites": [["Ga", "4e", 0.3328, 0.187, 0.6557], ["Ti", "4e", 0.1673, 0.6167, 0.3273], ["O", "2a", 0, 0, 0], ["O", "4e", 0.0962, 0.2239, 0.3457], ["O", "4e", 0.3093, 0.001, 0.647], ["O", "4e", 0.431, 0.7172, 0.5244]], "relaxed_in": "r²SCAN", "starting_structure": "a calculated one from the Alexandria database"}, "ground_state": {"method": "r²SCAN", "program": "dft", "energy_above_hull_meV_per_atom": 97, "magnetic_order": "none"}, "notes_on_the_results": {"notes": ["Of the 6.62 that the ions add to the mean permittivity, 0.93 comes from the vibration at 590 cm⁻¹ (kinetic energy 62% O and 38% Ti), 0.67 from that at 162 cm⁻¹ (59% O, 31% Ti and 10% Ga) and 0.55 from that at 339 cm⁻¹ (62% O, 27% Ga and 11% Ti). The lowest vibration that adds 0.1 or more is at 85 cm⁻¹ (47% O, 33% Ti and 21% Ga), and adds 0.20. The polar vibrations' mean frequency, weighted by what each adds and taken over inverse squares, is 251 cm⁻¹.", "The lowest optical vibration's kinetic energy is 62% Ti and 33% O, and the highest one's 85% O and 14% Ti.", "The structure's symmetry forbids piezoelectricity."]}, "run_times": {"this_property": ["r²SCAN DFPT Γ-point phonons, permittivity and Born charges with their ground state (22 atoms, 40 k-points, further k-points of its own for the field's response): 55 s on 16 vCPUs (AMD EPYC)."]}}